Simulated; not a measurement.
{"formula": "Sr2IrCu", "space_group": "R3m", "property": "optical response and colour of a metal", "method": {"name": "r²SCAN+rVV10", "program": "dft", "known_error": "In our tests on 21 metals, its reflectance near 633 nm missed the measured one by 4 percentage points in the median, but by 19 to 28 in copper, TiN and AuAl₂, and in an earlier test by 38 in VN."}, "notes": ["The spectrum is that of independent particles, without local fields or spin–orbit coupling. The free electrons' damping isn't calculated, but taken as 0.1 eV. The transitions between bands are smeared by 0.1 eV, and their lifetimes, which would smooth peaks and dips, are left out.", "A reflectance is a flat surface's at normal incidence, and the colour is that of its mirror reflection in daylight. They and ε are means over polarisations. The film is free-standing and has that mean ε, and the sunlight is AM1.5G. The sphere is far smaller than the wavelength, and a value for a range is a mean over photon energy. The dip is the lowest clear local minimum from 390 to 750 nm, and its place is only rough.", "r²SCAN+rVV10 puts the filled d bands of Cu too high, so any transitions from them begin too low, in a true metal by some tenths of an eV. Local fields would change ε most for light polarised perpendicular to its layers.", "The lowest plasmon is taken as the first energy at which ε₁ rises through zero with an ε₂ under 2, or under 5 if that zero is sharp. The strongest peak of energy loss can lie far higher."], "values": {"unscreened_plasma_energy_of_free_electrons_eV": 2.35, "least_unscreened_plasma_energy_over_polarisations_eV": 2.13, "polarisation_of_plasmon_and_onset": "along c", "lowest_plasmon_eV": 6.45, "interband_onset_eV": null, "reflectance_percent": {"450 nm": 45, "550 nm": 40, "633 nm": 43, "650 nm": 43}, "permittivity_at_633_nm": {"ε1": 1.1, "ε2": 11}, "dip_in_reflectance": {"wavelength_nm": 530, "reflectance_percent": 39}, "interband_ε2": {"0.5 eV": 39, "0.75 eV": 45, "1 eV": 28, "1.25 eV": 16, "1.5 eV": 13, "2 eV": 11, "3 eV": 8.5, "5 eV": 2.9}, "colour_CIELAB": {"L*": 70, "a*": 5, "b*": -3, "C*": 6}, "sunlight_absorbed_by_an_opaque_piece_percent": 49, "daylight_through_a_10_nm_film_percent": 38, "width_of_hyperbolic_range_eV": 0.0, "absorption_of_a_small_sphere_in_water_um2_per_um3": {"400 to 700 nm": 23, "700 to 1350 nm": 9.5}, "mean_interband_ε2_from_800_to_2500_nm": 29}, "structure": {"cell": {"a": 4.248, "c": 23.401}, "sites": [["Sr", "3a", 0, 0, 0], ["Sr", "3a", 0, 0, 0.1667], ["Ir", "3a", 0, 0, 0.4166], ["Cu", "3a", 0, 0, 0.7501]], "relaxed_in": "r²SCAN+rVV10", "starting_structure": "a calculated one from the Alexandria database"}, "ground_state": {"method": "r²SCAN+rVV10", "program": "dft", "energy_above_hull_meV_per_atom": 18, "magnetic_order": "none"}, "notes_on_the_results": {"notes": ["The free electrons' plasma energy is 2.35 eV (2.1 across c and 2.7 along c). The plasmon is given for light polarised along c, where the crystal conducts best. That polarisation's ε₁ first rises through zero at 0.50 eV, but with an ε₂ of 27 that is too damped to count as a plasmon. The lowest zero that is sharp, or has little loss, is the plasmon at 6.45 eV. By axis, the lowest plasmons are: 7.14 eV (a zero at 0.27 eV is too damped) across c and 6.45 eV (a zero at 0.50 eV is too damped) along c.", "Up to 8 eV, the mean ε₂ of the transitions between bands has a local peak of 50 at 0.6 eV. For light polarised along c, the ε₂ of the transitions between bands is already over 1 at 0.3 eV, the lowest energy that is looked at, so no onset is given. A clear window, in which it stays under 1 just above the plasmon, is looked for only where the plasmon lies under 5 eV.", "At 633 nm, by axis, ε is 2.4 + 14i across c and −1.4 + 5.0i along c. Depending on the polarisation, it reflects 45% across c and 39% along c, a contrast of 7 points by the unrounded values.", "Between 0.5 and 5 eV, a small sphere of it in water absorbs with its most prominent peak at 4.90 eV, where its cross-section for each volume is 139 μm² per μm³ and ε is −2.7 + 2.6i for the polarisation that absorbs most. The sphere's plasmon needs ε₁ near −3.5 and a small ε₂.", "From 1.73 eV to 4.28 eV, ε₁ is negative for one polarisation and positive for another, and that is the widest of several such stretches. But to count as hyperbolic it has to be larger in size than ε₂ in both, and no such range is 0.05 eV wide. Within that stretch it comes nearest at 2.82 eV, where ε is −4.1 + 11i across c and 2.5 + 6.3i along c.", "The remaining notes are on the crystal's structure and ground state.", "Spin–orbit coupling takes the ground state's density of states at the Fermi level from 0.51 to 0.37 per eV per atom."]}, "run_times": {"this_property": ["r²SCAN+rVV10 single point with independent-particle optics (4 atoms, 500 k-points, 78 bands, k·p interpolation between the k-points): 50 s on 4 vCPUs (AMD EPYC)."]}}